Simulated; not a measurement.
{"formula": "TlMnCl3", "space_group": "Pm-3m", "property": "the elastic constants, and the bulk, shear and Young's moduli", "method": {"name": "small strains, starting from the crystal as relaxed in r²SCAN+rVV10", "program": "our DFT code", "run_in": "r²SCAN+rVV10", "as_run": ["Our DFT code strained the relaxed crystal, in r²SCAN+rVV10."], "in_general": "The cell is strained slightly along each independent direction, its atoms are relaxed, and the elastic constants are read from the stresses, in the ground state's own method and magnetic order. The moduli are Hill's means for a dense polycrystal at 0 K. They say how a perfect crystal gives at first, and nothing of when it yields or breaks. Our DFT code, VASP or ABINIT gives the forces and stresses, and our own scripts fit the constants to them. Outside our DFT code they also relax the atoms, and they correct VASP's stress for its cutoff."}, "notes": ["Our DFT code strained the relaxed crystal, in r²SCAN+rVV10."], "structure": {"cell": {"a": 4.964}, "sites": [["Tl", "1a", 0, 0, 0], ["Mn", "1b", 0.5, 0.5, 0.5], ["Cl", "3c", 0, 0.5, 0.5]], "relaxed_in": "r²SCAN+rVV10", "starting_structure": "a calculated one from the Materials Project"}, "values": {"bulk_modulus_in_GPa": 42, "shear_modulus_in_GPa": 21, "Young's_modulus_in_GPa": 54}, "notes_on_the_results": {"notes": ["Elastic constants in GPa (atoms relaxed under strains of about 1%): C₁₁ = 74.1, C₁₂ = 26.2, C₄₄ = 19.0.", "A polycrystal, by Hill's mean: bulk modulus 42.2 GPa, shear modulus 20.8 GPa, Young's modulus 53.6 GPa, Poisson's ratio 0.29."]}, "run_times": {"this_calculation": ["Our DFT code, r²SCAN+rVV10 relaxation in a fixed cell for the elastic constants, 3 runs (10 atoms, 4×4×4 k-mesh, spin-polarised, 1 step): 5 to 8 s each on 16 vCPUs, summing to 18 s."]}}